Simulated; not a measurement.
{"formula": "Sc4RhPt2Ag", "space_group": "R-3m", "property": "relaxed structure and formation energy", "method": {"name": "r²SCAN", "program": "dft", "known_error": "On alloys and other crystals with few anions or none in our tests, it missed measured formation enthalpies by 0.05 eV per atom and volumes by 1.5% on average. Its competing phases and elements may have used any of our builds. Put on one zero, their energies agreed within 0.13 meV per atom in nine of ten, but about one magnetic run in fifty ended in another state."}, "notes": ["A learned potential took the relaxation's first steps, and DFT finished it. No distortion of lower symmetry was looked for, except any that an order of spins or orbitals brings, so the crystal may be unstable against one.", "The values with spin–orbit coupling rest on a further run, with no atom moved. All the others leave it out.", "The hull is built from a list of measured and predicted phases of these elements, in the same method. Most of those were relaxed by a learned potential and then loosely by DFT, which in a few left the potential's cell as it was.", "In our tests the cohesive energies of 22 transition metals missed by 0.4 eV per atom on average, and a compound carries its elements' errors in proportion.", "The states at the Fermi level are averaged over about 0.1 eV.", "A label such as Sc1 counts that element's sites, in the structure's order.", "The formation energy is relative to hcp Sc (ferromagnetic in r²SCAN, unlike the real metal; the moments lower that metal by about 40 meV per Sc atom), fcc Rh, fcc Pt and fcc Ag.", "Our list of phases has no other structure of this formula, so none was compared."], "structure": {"cell": {"a": 4.652, "c": 22.881}, "sites": [["Sc", "6c", 0, 0, 0.1211], ["Sc", "6c", 0, 0, 0.3721], ["Rh", "3a", 0, 0, 0], ["Pt", "6c", 0, 0, 0.2503], ["Ag", "3b", 0, 0, 0.5]], "relaxed_in": "r²SCAN", "before_relaxation": {"source": "a calculated one from the Alexandria database", "space_group": "R-3m", "cell": {"a": 4.677, "c": 22.997}, "sites": [["Sc", "6c", 0, 0, 0.1211], ["Sc", "6c", 0, 0, 0.372], ["Rh", "3a", 0, 0, 0], ["Pt", "6c", 0, 0, 0.2501], ["Ag", "3b", 0, 0, 0.5]]}}, "values": {"formation_energy_eV_per_atom": -1.008, "energy_above_hull_meV_per_atom": 11, "cohesive_energy_eV_per_atom": 5.48, "band_gap_eV": 0.0, "states_at_fermi_level_per_eV_per_atom": 0.49, "unenhanced_sommerfeld_coefficient_mJ_per_K2_per_mol_of_atoms": 1.15, "density_g_per_cm3": 9.07, "volume_Å3_per_atom": 17.87, "magnetic_order": "none", "formation_energy_with_spin_orbit_eV_per_atom": -1.0, "band_gap_with_spin_orbit_eV": 0.0, "states_at_fermi_level_with_spin_orbit_per_eV_per_atom": 0.52, "dimensions_of_bonding": 3, "is_polar": false, "nearest_neighbours_Å": {"Sc–Rh": 2.77, "Sc–Pt": 2.79, "Sc–Ag": 2.88}, "neighbours": {"Sc1": "1 Rh at 2.77 Å, 4 Pt (3 at 2.82 and 1 at 2.96 Å), 3 Ag at 2.88 Å and 6 Sc (3 at 3.28 and 3 at 3.40 Å)", "Sc2": "4 Pt (1 at 2.79 and 3 at 2.87 Å), 3 Rh at 2.83 Å, 1 Ag at 2.93 Å and 6 Sc (3 at 3.22 and 3 at 3.28 Å)", "Rh": "8 Sc (2 at 2.77 and 6 at 2.83 Å) and 6 Pt at 3.29 Å", "Pt": "8 Sc at 2.79 to 2.96 Å, 3 Rh at 3.29 Å and 3 Ag at 3.30 Å", "Ag": "8 Sc (6 at 2.88 and 2 at 2.93 Å) and 6 Pt at 3.30 Å"}, "lowest_mixture_of_other_formulas": [{"formula": "Sc4RhPt2", "space_group": "R-3m", "share_of_atoms": 0.438, "formation_energy_eV_per_atom": -1.144, "structure_is_from": "Alexandria"}, {"formula": "ScPt", "space_group": "Cmcm", "share_of_atoms": 0.25, "formation_energy_eV_per_atom": -1.32, "structure_is_from": "OQMD"}, {"formula": "ScAg2", "space_group": "I4/mmm", "share_of_atoms": 0.188, "formation_energy_eV_per_atom": -0.292, "structure_is_from": "the Materials Project"}, {"formula": "ScRh", "space_group": "Pm-3m", "share_of_atoms": 0.125, "formation_energy_eV_per_atom": -1.075, "structure_is_from": "the Materials Project"}], "energy_above_that_mixture_meV_per_atom": 11}, "notes_on_the_results": {"notes": ["The ScPt in the mixture lies 15 meV per atom below a measured form, which is in space group Pm-3m (COD 1523662).", "No lower state came from starting with parallel spins."]}, "run_times": {"relaxation_and_ground_state": ["The learned potential PET-MAD, first guess at the structure, which DFT may not use (8 atoms): 17 s on 4 vCPUs (AMD EPYC).", "r²SCAN single point, 5 runs (8 atoms): from 6 s (256 k-points, light settings) to 19 s (784 k-points) on 4 vCPUs (AMD EPYC), summing to 62 s.", "r²SCAN relaxation (8 atoms, 256 k-points, 6 steps): 23 s on 4 vCPUs (AMD EPYC).", "r²SCAN single point with band energies (8 atoms, 338 k-points, bands at 154 k-points): 24 s on 4 vCPUs (AMD EPYC).", "r²SCAN single point with density of states (8 atoms, 196 k-points, 1,568-point k-mesh for the density of states): 15 s on 4 vCPUs (Intel Xeon).", "r²SCAN+SOC single point with density of states (8 atoms, 196 k-points, 1,568-point k-mesh for the density of states): 23 s on 16 vCPUs (AMD EPYC).", "Together these used 16 vCPU-minutes."]}}